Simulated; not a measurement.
{"formula": "SrAm2Se4", "space_group": "I-42d", "property": "Bader charges", "method": {"name": "r²SCAN+rVV10, with Bader's analysis of the density", "program": "our DFT code", "known_error": "In our tests on over 100 crystals, our DFT code's and VASP's mean charges of an element differed by 0.01 e in the median, and by about 0.3 e at most, in perchlorates, where our DFT code's match a calculation with all the electrons."}, "notes": ["A Bader charge is not an oxidation state: in a salt it's usually smaller, and in an alloy it also counts how the atoms share the space.", "Our own script averages the atoms' charges, and gives any maximum of the density on a bond between two like atoms of a non-metal or metalloid to those atoms.", "Electrons between the atoms, as in an electride, count as an atom's unless the density has a maximum there.", "The values leave out spin–orbit coupling.", "The remaining notes are on the crystal's structure and ground state.", "Nearly all the compounds of Am from which the hull is built are copies of like elements' compounds, so a missing competing phase is likelier than usual.", "A partly filled 5f shell has several states in r²SCAN, and a calculation can end in one that is up to 0.1 eV per atom above the lowest, with another gap and another ranking of the magnetic orders. In our tests against measurement, r²SCAN bound trivalent americium too weakly, by about 0.8 eV for each Am atom, and tetravalent by 0.4. So it can make americium divalent where it really isn't.", "The ground state's moments on americium are the spins alone, without the orbital moments that spin–orbit coupling brings. In trivalent americium, the usual kind, the orbital moment cancels the spin, so americium may really have no moment.", "r²SCAN puts the filled 5f levels of americium too high and the empty ones too low, which can close a gap, and then makes its magnetic order unreliable.", "r²SCAN+rVV10 can give a metal moments that are too large, or that the real one lacks, and can choose the wrong order."], "caution": "The crystal's structure or ground state is in some doubt; see the notes after the results.", "values": {"mean_charges_e": {"Sr": 1.47, "Am": 1.61, "Se": -1.17}, "mean_basin_volumes_Å3": {"Sr": 17.9, "Am": 20.9, "Se": 29.6}}, "structure": {"cell": {"a": 8.94, "c": 8.915}, "sites": [["Sr", "4a", 0, 0, 0], ["Am", "8d", 0.3747, 0.25, 0.125], ["Se", "16e", 0.0764, 0.1719, 0.3092]], "relaxed_in": "r²SCAN+rVV10", "starting_structure": "a guess, made by putting other elements into another crystal's structure, with its cell estimated from like compounds, by learned potentials and a fit to DFT's volumes"}, "ground_state": {"method": "r²SCAN+rVV10", "program": "our DFT code", "energy_above_hull_meV_per_atom": 41, "magnetic_order": "ferromagnetic"}, "notes_on_the_results": {"notes": ["The remaining notes are on the crystal's structure and ground state.", "Spin–orbit coupling takes the ground state's density of states at the Fermi level from 0.71 to 1.00 per eV per atom. So large a change may come from a sharp peak, and is then unreliable."]}, "run_times": {"this_property": ["Our DFT code, r²SCAN+rVV10 single point with Bader charges (14 atoms, 256 k-points, spin-polarised): 1.8 min on 16 vCPUs (Intel Xeon)."]}}